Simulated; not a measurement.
{"property": "hyperfine couplings of a paramagnetic defect, as ESR and ENDOR would see them", "host": "rutile SnO₂", "formula": "SnO2", "defect": "Al on a site of Sn next to Nb on a site of Sn", "symbol": "Al_Sn–Nb_Sn", "charge": 1, "spin_S": "1/2", "method": "Every coupling is calculated by DFT, and not measured, in the plane-wave PAW program VASP 6.6.1 (a patched build), with the tensors as in Szász, Hornos, Marsman and Gali (Phys. Rev. B 88, 075202). Each is under its method's name: the screened hybrid HSE06; DD-PBE0, an unscreened hybrid with a share of 1/ε∞ = 0.243 of exact exchange (with ε∞ from r²SCAN in our DFT code); the meta-GGA r²SCAN; or the GGA PBEsol. With less exact exchange a trapped carrier tends to spread further. The cell has 120 sites, on r²SCAN's lattice from our DFT code, with the Γ point alone, a cutoff of 400 eV and the PAW files Al_GW, Nb_sv, O and Sn_d_GW. The starting structure and the spin came from an earlier search over sites, shapes and spins, in r²SCAN and HSE06 in our DFT code. HSE06 relaxed it at that spin, aiming at forces under 0.05 eV/Å. Each method was then made self-consistent at that one structure and spin, from HSE06's orbitals. The contact term includes VASP's perturbative term for the core's polarisation at Nb and O, which VASP finds with a GGA's potential in every method. It leaves out the frozen core's polarisation at Al and Sn. The calculation is scalar-relativistic, with no spin–orbit coupling, and so has no g shift and no orbital term. It has no vibrations either. Nuclear spins, moments and abundances are from EasySpin's table, after Stone (IAEA INDC(NDS)-0658 and 0650).", "lab_check": "For nuclei other than transition-metal guests' own, the method passed its check against 73 measured couplings of 45 centres: HSE06's median error in a coupling's size was 7%, with 65 within 30%. DD-PBE0's was 7%, r²SCAN's 10% and PBEsol's 19%. HSE06's median error in 16 measured quadrupole couplings' sizes was 8%, and 58 of 71 centres had the point group of their source's model. Signs weren't checked, and many of the measured values were read from abstracts or from others' tables. Another 8 measured centres have no finished calculation.", "known_error": "In tests in HSE06 on a few centres, the largest coupling of the atom with the most spin changed by up to 7% in a cell twice as large (5 centres, in SiC, AlN, Si₃N₄ and HfO₂), by up to 3% with a higher cutoff and finer grids (9 centres), and by under 1% when relaxed further (10). In the first two of those tests, weaker couplings changed by up to 11% and 6%. All of those were at the Γ point. For five more centres in smaller cells of InGaZnO₄, In₂O₃ and ZnO, three of them at a mean-value point, the higher cutoff and finer grids changed none by over 4%. In narrower gaps the spin reaches further, and the errors are larger: for Se⁺ in Si, in PBEsol, 512 sites on a mesh changed the nearest Si's coupling by about 20%, and a weaker one by over a factor of two. Each PAW file was tested on a few small radicals or free ions, against all-electron X2C in PySCF in the same functional, with the coupling's operator by our own code. Each isotope below has VASP's error in a for the worst test with s-like spin, and for the worst with pure p or d spin, whose a comes from polarisation alone, where there was such a test. Those errors are percentages of the all-electron HSE06 value, and a positive one lies on the side away from zero. With p or d spin, much of r²SCAN's and PBEsol's difference from HSE06 in a is this error in the core's treatment, so b and the atoms' spins compare the functionals more fairly. The field gradients weren't tested in that way. Quadrupole couplings of B, Zn, Ga, Ge and In may be somewhat off. Searching 61 defects again, with three times the random moves, found a lower state at 7 of their 183 stable charges (4%).", "definitions": "Couplings are for H = S·A·I, with the state's whole spin S, and include the sign of the isotope's magnetic moment. The isotropic part a is the contact term. The axial part b is half of the dipolar principal value of largest size, so an axial tensor has a + 2b along its axis and a − b across it. At g = 2, 28.0 MHz splits a line by 1 mT. Vzz is the electric field gradient's principal value of largest size, and η is |Vxx − Vyy|/|Vzz|. In the methods other than HSE06, b and Vzz are from the principal values whose axes lie nearest to HSE06's. An atom's spin is the net spin, in electrons, of all the space that is nearer to it than to any other atom, so a vacancy's is shared among its neighbours. The parts by angular momentum are those within its PAW sphere, which misses much of a diffuse orbital and can take in some of a neighbour's. Places are in Å from the defect's middle. They and the axes are in the Cartesian frame of the primitive cell below. A small v is a vacancy.", "notes": ["The quadrupole coupling of Al may be somewhat too small, through its PAW file."], "structure_in_HSE06": {"in_words": "One Al lies on a 6-fold site of Sn, with 6 O at 1.90 to 2.17 Å. One Nb lies on a 6-fold site of Sn, with 6 O at 1.89 to 2.08 Å. Those two atoms are 3.07 Å apart.", "atoms_as_element_x_y_z_spin": ["Al 0.07 -0.07 -1.53 -0.01", "Nb -0.07 0.07 1.53 0.00", "O -0.94 0.94 0.10 0.00", "O 0.85 -0.85 -3.07 0.01", "O 0.84 -0.84 0.03 0.00", "O -1.42 -1.30 -1.56 0.04", "O 1.29 1.42 -1.56 0.04", "O 1.37 1.47 1.64 0.00", "O -1.46 -1.37 1.64 0.00", "O -0.94 0.94 -2.99 0.88", "O -0.95 0.95 3.14 0.00", "O 0.85 -0.85 3.16 0.00"]}, "spin_on_all_atoms_by_element": {"HSE06": {"Al": -0.01, "Nb": 0.0, "O": 1.02, "Sn": -0.01}, "DD-PBE0": {"Al": -0.01, "Nb": 0.0, "O": 1.02, "Sn": -0.01}, "r²SCAN": {"Al": -0.01, "Nb": 0.0, "O": 1.03, "Sn": -0.02}, "PBEsol": {"Al": -0.01, "Nb": 0.0, "O": 1.03, "Sn": -0.03}}, "isotopes": {"²⁷Al": {"I": "5/2", "γ/2π_MHz/T": 11.103, "Q_barn": 0.1466, "natural_abundance_percent": 100.0, "tests_on_radicals": {"with s-like spin": {"all_electron_a_in_HSE06_MHz": 640, "VASP's_error_percent": {"HSE06": -1, "r²SCAN": -5, "PBEsol": 0}}, "with pure p spin": {"all_electron_a_in_HSE06_MHz": -118, "VASP's_error_percent": {"HSE06": 4, "r²SCAN": 11, "PBEsol": -4}}, "VASP's_error_in_b_in_HSE06_percent": 0}}, "⁹³Nb": {"I": "9/2", "γ/2π_MHz/T": 10.452, "Q_barn": -0.32, "natural_abundance_percent": 100.0, "tests_on_radicals": {"with pure d spin": {"all_electron_a_in_HSE06_MHz": -672, "VASP's_error_percent": {"HSE06": -18, "r²SCAN": -32, "PBEsol": -20}}}}, "¹⁷O": {"I": "5/2", "γ/2π_MHz/T": -5.774, "Q_barn": -0.0256, "natural_abundance_percent": 0.038, "tests_on_radicals": {"with s-like spin": {"all_electron_a_in_HSE06_MHz": -275, "VASP's_error_percent": {"HSE06": 3, "r²SCAN": 15, "PBEsol": 6}}, "with pure p spin": {"all_electron_a_in_HSE06_MHz": -58.8, "VASP's_error_percent": {"HSE06": 5, "r²SCAN": 69, "PBEsol": 19}}, "VASP's_error_in_b_in_HSE06_percent": 2}}, "¹¹⁹Sn": {"I": "1/2", "γ/2π_MHz/T": -15.966, "natural_abundance_percent": 8.59, "tests_on_radicals": {"with s-like spin": {"all_electron_a_in_HSE06_MHz": -4108, "VASP's_error_percent": {"HSE06": -2, "r²SCAN": -3, "PBEsol": 4}}, "with pure p spin": {"all_electron_a_in_HSE06_MHz": -1134, "VASP's_error_percent": {"HSE06": -9, "r²SCAN": -22, "PBEsol": 8}}, "VASP's_error_in_b_in_HSE06_percent": 0}}}, "about_the_shells": "No symmetry was imposed on the runs. The approximate point group has those of the crystal's operations that keep the nearby atoms within 0.07 Å (0.2 Å in a flexible network, if its bonds match), and the main spins and their couplings within 15%, in HSE06 or on a mesh if one was run. Spins and tensors are averaged over it, since the supercell and its k-point often have less symmetry than the defect. Where they split like nuclei by more than that, the group found is too low. A shell is the nuclei of one element that lie about as far from the defect's middle and whose principal values match within about 5% of the largest, by symmetry or by chance. Its values are their mean, and its place, neighbours and axis are those of one of them. Only the defect's own atoms, those with the most spin and the most strongly coupled are given, and none that lies nearly as close to the defect's image in the next cell. The values are for one frozen structure, whose spin can be gathered on fewer atoms than ESR finds. A real centre that hops or tunnels between like distortions shows their average, and one on another of the host's sites may differ.", "approximate_point_group": "Cs", "shells": [{"nucleus": "²⁷Al", "count": 1, "role": "the defect's own", "place_Å": "0.07 -0.07 -1.53", "from_the_nearest_atom_with_the_most_spin_Å": 2.03, "neighbours": "6 O at 1.90 to 2.17 Å", "spin_on_each_atom": {"HSE06": -0.009, "DD-PBE0": -0.008, "r²SCAN": -0.009, "PBEsol": -0.006}, "spin_in_its_sphere_in_HSE06": {"s": -0.002, "p": -0.004, "d": -0.002}, "isotropic_a_MHz": {"HSE06": -17.0, "DD-PBE0": -16.9, "r²SCAN": -17.2, "PBEsol": -14.6}, "axial_b_MHz": {"HSE06": 0.99, "DD-PBE0": 0.99, "r²SCAN": 0.67, "PBEsol": 0.44}, "principal_values_in_HSE06_MHz": [-18.1, -17.9, -15.0], "axis_of_b_in_HSE06": "0.40 -0.40 0.82", "quadrupole_coupling_eQVzz/h_MHz": {"HSE06": 5.72, "DD-PBE0": 5.71, "r²SCAN": 5.13, "PBEsol": 5.02}, "η_in_HSE06": 0.6}, {"nucleus": "⁹³Nb", "count": 1, "role": "the defect's own", "place_Å": "-0.07 0.07 1.53", "from_the_nearest_atom_with_the_most_spin_Å": 4.69, "neighbours": "6 O at 1.89 to 2.08 Å", "spin_on_each_atom": {"HSE06": 0.0, "DD-PBE0": 0.0, "r²SCAN": -0.001, "PBEsol": -0.002}, "isotropic_a_MHz": {"HSE06": -0.32, "DD-PBE0": -0.33, "r²SCAN": -0.79, "PBEsol": -1.23}, "core's_part_of_a_in_HSE06_MHz": 0.02, "axial_b_MHz": {"HSE06": 0.17, "DD-PBE0": 0.17, "r²SCAN": 0.14, "PBEsol": 0.1}, "principal_values_in_HSE06_MHz": [-0.53, -0.45, 0.01], "axis_of_b_in_HSE06": "0.09 -0.09 0.99", "quadrupole_coupling_eQVzz/h_MHz": {"HSE06": -64.4, "DD-PBE0": -64.6, "r²SCAN": -62.7, "PBEsol": -62.8}, "η_in_HSE06": 0.81}, {"nucleus": "¹⁷O", "count": 1, "role": "the one with the most spin in HSE06", "place_Å": "-0.94 0.94 -2.99", "neighbours": "1 Al at 2.03 Å and 2 Sn at 2.22 to 2.25 Å", "spin_on_each_atom": {"HSE06": 0.876, "DD-PBE0": 0.873, "r²SCAN": 0.692, "PBEsol": 0.465}, "spin_in_its_sphere_in_HSE06": {"s": 0.013, "p": 0.7}, "isotropic_a_MHz": {"HSE06": -53.8, "DD-PBE0": -53.0, "r²SCAN": -84.0, "PBEsol": -18.4}, "core's_part_of_a_in_HSE06_MHz": 111, "axial_b_MHz": {"HSE06": -129, "DD-PBE0": -129, "r²SCAN": -103, "PBEsol": -66.7}, "principal_values_in_HSE06_MHz": [-311, 75.9, 74.2], "axis_of_b_in_HSE06": "0.71 0.71 0.00", "quadrupole_coupling_eQVzz/h_MHz": {"HSE06": -13.0, "DD-PBE0": -13.0, "r²SCAN": -8.94, "PBEsol": -3.31}, "η_in_HSE06": 0.1}, {"nucleus": "¹¹⁹Sn", "count": 1, "place_Å": "-2.50 2.51 -3.14", "from_the_nearest_atom_with_the_most_spin_Å": 2.22, "neighbours": "6 O at 2.01 to 2.22 Å", "spin_on_each_atom": {"HSE06": -0.006, "DD-PBE0": -0.006, "r²SCAN": -0.006, "PBEsol": -0.005}, "spin_in_its_sphere_in_HSE06": {"s": -0.003, "p": -0.006, "d": -0.003, "f": 0.001}, "isotropic_a_MHz": {"HSE06": 91.8, "DD-PBE0": 92.0, "r²SCAN": 104, "PBEsol": 117}, "axial_b_MHz": {"HSE06": 4.72, "DD-PBE0": 4.65, "r²SCAN": 4.6, "PBEsol": 3.22}, "principal_values_in_HSE06_MHz": [101, 88.4, 85.7], "axis_of_b_in_HSE06": "0.71 -0.71 0.05"}, {"nucleus": "¹¹⁹Sn", "count": 1, "place_Å": "0.03 -0.03 -4.77", "from_the_nearest_atom_with_the_most_spin_Å": 2.25, "neighbours": "6 O at 2.03 to 2.25 Å", "spin_on_each_atom": {"HSE06": -0.006, "DD-PBE0": -0.006, "r²SCAN": -0.007, "PBEsol": -0.006}, "spin_in_its_sphere_in_HSE06": {"s": -0.002, "p": -0.005, "d": -0.003}, "isotropic_a_MHz": {"HSE06": 81.6, "DD-PBE0": 82.0, "r²SCAN": 100, "PBEsol": 128}, "axial_b_MHz": {"HSE06": 5.62, "DD-PBE0": 5.55, "r²SCAN": 5.34, "PBEsol": 3.85}, "principal_values_in_HSE06_MHz": [92.8, 78.1, 73.8], "axis_of_b_in_HSE06": "-0.55 0.55 0.63"}, {"nucleus": "¹¹⁹Sn", "count": 2, "place_Å": "2.28 2.40 0.01", "from_the_nearest_atom_with_the_most_spin_Å": 4.63, "neighbours": "6 O at 2.05 to 2.10 Å", "spin_on_each_atom": {"HSE06": 0.0, "DD-PBE0": 0.0, "r²SCAN": -0.001, "PBEsol": -0.001}, "spin_in_its_sphere_in_HSE06": {"s": -0.001, "d": 0.001}, "isotropic_a_MHz": {"HSE06": 28.8, "DD-PBE0": 28.4, "r²SCAN": 51.7, "PBEsol": 43.6}, "axial_b_MHz": {"HSE06": -1.57, "DD-PBE0": -1.59, "r²SCAN": -0.81, "PBEsol": -0.39}, "principal_values_in_HSE06_MHz": [30.4, 30.3, 25.6], "axis_of_b_in_HSE06": "0.49 0.52 0.70"}, {"nucleus": "¹⁷O", "count": 2, "place_Å": "1.29 1.42 -1.56", "from_the_nearest_atom_with_the_most_spin_Å": 2.69, "neighbours": "1 Al at 1.93 Å and 2 Sn at 2.10 Å", "spin_on_each_atom": {"HSE06": 0.043, "DD-PBE0": 0.044, "r²SCAN": 0.074, "PBEsol": 0.077}, "spin_in_its_sphere_in_HSE06": {"s": 0.001, "p": 0.04}, "isotropic_a_MHz": {"HSE06": -7.14, "DD-PBE0": -7.02, "r²SCAN": -10.4, "PBEsol": -3.8}, "core's_part_of_a_in_HSE06_MHz": 6.45, "axial_b_MHz": {"HSE06": -7.81, "DD-PBE0": -7.9, "r²SCAN": -12.2, "PBEsol": -11.7}, "principal_values_in_HSE06_MHz": [-22.8, 0.74, 0.62], "axis_of_b_in_HSE06": "0.87 -0.22 0.44", "quadrupole_coupling_eQVzz/h_MHz": {"HSE06": 5.99, "DD-PBE0": 5.96, "r²SCAN": 5.08, "PBEsol": 4.96}, "η_in_HSE06": 0.08}, {"nucleus": "¹¹⁹Sn", "count": 1, "place_Å": "2.31 -2.32 -3.15", "from_the_nearest_atom_with_the_most_spin_Å": 4.61, "neighbours": "6 O at 2.07 to 2.08 Å", "spin_on_each_atom": {"HSE06": -0.001, "DD-PBE0": -0.001, "r²SCAN": -0.001, "PBEsol": -0.001}, "isotropic_a_MHz": {"HSE06": 16.0, "DD-PBE0": 16.0, "r²SCAN": 26.3, "PBEsol": 33.4}, "axial_b_MHz": {"HSE06": 0.4, "DD-PBE0": 0.39, "r²SCAN": 0.54, "PBEsol": 0.5}, "principal_values_in_HSE06_MHz": [16.8, 15.6, 15.6], "axis_of_b_in_HSE06": "0.71 -0.71 -0.05"}], "agreement_between_methods": {"about": "Each is against HSE06. The overlap is 1 − Σ|s − s′|/Σ(|s| + |s′|) over all atoms, and is 1 where their spins are the same. The counts and the mean are over the shells above that have a principal value of 5 MHz or more in HSE06, and the mean is of the changes' sizes, in the principal value whose axis lies nearest to that of HSE06's largest. DD-PBE0 has nearly HSE06's share of exact exchange in this host, so their agreement is little test.", "DD-PBE0": {"overlap_of_the_atoms'_spins": 1.0, "shells_with_the_same_sign_of_a": "7 of 7", "same_strongest_shell": true, "mean_change_in_the_largest_principal_value_percent": 0}, "r²SCAN": {"overlap_of_the_atoms'_spins": 0.82, "shells_with_the_same_sign_of_a": "7 of 7", "same_strongest_shell": true, "mean_change_in_the_largest_principal_value_percent": 32}, "PBEsol": {"overlap_of_the_atoms'_spins": 0.6, "shells_with_the_same_sign_of_a": "7 of 7", "same_strongest_shell": true, "mean_change_in_the_largest_principal_value_percent": 44}}, "host_crystal": {"space_group": "P4_2/mnm", "primitive_cell_Å": ["0.0000 0.0000 3.2007", "4.7596 0.0000 0.0000", "0.0000 4.7596 0.0000"], "supercell_matrix": [[-2, 2, -1], [2, -1, -2], [-2, -2, 1]], "nearest_image_Å": 12.4}, "run_times": ["a rough start in PBEsol or PBEsol+U, an HSE06 relaxation, and the couplings in HSE06 and then in the three other methods, in VASP (120 atoms): 3,854 s on 16 vCPUs (AMD EPYC)."]}